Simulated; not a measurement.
{"material": "ScCu₂Ga on β-Ga₂O₃(100)", "family": "contacts to zinc oxide and gallium oxide", "design": {"semiconductor": "beta-Ga2O3", "face": "(100)", "contact": "ScCu2Ga"}, "name": "ScCu₂Ga on β-Ga₂O₃(100)", "semiconductor": "beta-Ga2O3", "semiconductor_face": "(100)", "contact": "ScCu2Ga", "contact_structure": "relaxed from COD 1524876", "contact_space_group": "Fm-3m", "spin": "none, so any magnetic order is left out", "terminating_element": null, "segregated_element": null, "method": "Periodic cells of alternating semiconductor and contact, each with two interfaces and its own orientation of the contact, which takes the strain. The learned potential PET-MAD chose each cell's endings and arrangement. The DFT code then relaxed all but the semiconductor's middle in r²SCAN (PAW, 480 eV). A barrier joins r²SCAN's Fermi level to the bulk's HSE06 band edges through the electrostatic potential in that middle. It and the interface energy are means of the cell's two interfaces. The interface energy is against the bulk semiconductor and the strained contact, whose strain energy is the learned potential's, at the chemical potentials given, which are in the middle of any range that is left free, and against the pure element for any added atoms. That with no reservoir has each cell at the potentials that favour it least, of those that the two crystals allow. A relaxation has settled once its forces are under 0.12 eV/Å and the next step promises under 0.03 eV, or once they are under 0.35 eV/Å and two steps have gained under 0.03 eV.", "check_against_measurements": {"summary": "This method failed its comparison with measurements on such contacts. Against published electron barriers of 28 contacts on ZnO and β-Ga₂O₃, it was 0.57 eV off (root mean square), and 0.28 eV too low on average. The difference between two contacts was 0.75 eV off, which is worse than the 0.25 eV of predicting none, as it makes barriers vary with the metal far more than measured ones do. Compounds and interface energies are unchecked. That comparison came before the search was made to favour stoichiometric faces, and a rerun of most of its cases was still worse than predicting none. The calculated gaps of ZnO and β-Ga₂O₃ are only 2.50 and 4.19 eV, against a measured 3.35 (as quoted in Allen's thesis, University of Canterbury, 2008) and 4.88 (as quoted by Mock et al., Physical Review B 96, 245205, 2017), so hole barriers are probably too low. So these values are this method's, and aren't known to be a real contact's.", "properties": {}}, "notes": ["every interface is clean and at 0 K; the search lets the outer 3 to 4 Å of each crystal mix, which for a reactive metal can take up most or all of the contact, as that may be only 11 Å thick", "the search is short and can miss the lowest arrangement, and the barriers have no image lowering or band bending", "the k-mesh is shifted to leave out the zone's centre, so states at a band's very edge aren't sampled; a negative barrier means that the Fermi level lies in the band, and its size is rough", "in choosing the cells, any more or less O than a stoichiometric face has was priced at whichever end of the semiconductor's range of chemical potentials favours it least"], "caution": "Some of these results are doubtful; see the notes after them.", "electron_barrier_eV": -0.06, "hole_barrier_eV": 4.25, "hse06_band_gap_eV": 4.19, "interface_energy_J_per_m2": -2.95, "interface_energy_with_no_reservoir_J_per_m2": -1.5, "values_are": "means over the cells", "cells_without_a_result": 0, "barrier_standard_error_eV": 0.27, "barrier_standard_error_is": "from the 0.27 eV by which such a contact's cells usually scatter", "chemical_potentials_against_the_elements_eV": {"Ga": -0.55, "O": -3.11, "Sc": -0.55, "Cu": -0.27}, "cells": [{"contact_face": "(100)", "contact_strains_percent": [-0.9, -5.3], "area_angstrom2": 35.3, "formula": "Cu16Ga43O52Sc14", "electron_barrier_eV": -0.06, "hole_barrier_eV": 4.25, "interface_energy_J_per_m2": -2.95, "rough_electron_barriers_at_the_semiconductors_upper_and_lower_faces_from_the_field_in_its_middle_eV": [-0.16, 0.04], "k_mesh": [6, 4, 1], "largest_force_eV_per_angstrom": 0.14, "relaxation_settled": true, "thickest_mixed_layer_angstrom": 2.9, "contact_atoms": 40, "contact_atoms_over_3.6_angstrom_from_the_semiconductors": 21, "structure_from_the_learned_potential": {"lattice_angstrom": [[0.0, 5.808, 0.0], [-6.077, 0.0, 0.0], [-1.533, -0.529, 44.017]], "species": ["Ga", "Ga", "Sc", "Sc", "Cu", "Cu", "Cu", "Cu", "Ga", "Ga", "Ga", "Sc", "Ga", "O", "Sc", "Sc", "Sc", "O", "O", "O", "O", "O", "O", "Ga", "Ga", "O", "Ga", "Ga", "O", "O", "O", "O", "Ga", "Ga", "Ga", "Ga", "O", "O", "O", "O", "O", "O", "O", "O", "Ga", "Ga", "Ga", "Ga", "O", "O", "O", "O", "Ga", "Ga", "Ga", "Ga", "O", "O", "O", "O", "O", "O", "O", "O", "Ga", "Ga", "Ga", "Ga", "O", "O", "O", "O", "Ga", "Ga", "Ga", "Ga", "O", "O", "O", "O", "O", "O", "O", "O", "Ga", "Ga", "Ga", "Ga", "O", "O", "O", "O", "Ga", "Ga", "O", "Sc", "O", "Sc", "O", "O", "Sc", "Ga", "Ga", "Ga", "Sc", "Cu", "Cu", "Cu", "Cu", "Sc", "Sc", "Ga", "Ga", "Cu", "Cu", "Cu", "Cu", "Sc", "Ga", "Sc", "Ga", "Cu", "Cu", "Cu", "Cu"], "cartesian_positions_angstrom": [[-0.391, 4.262, -20.234], [-3.323, 1.279, -20.037], [-3.536, 4.152, -19.771], [-0.136, 1.394, -19.684], [-1.895, -0.005, -18.376], [-2.112, 2.472, -18.108], [-0.152, 4.155, -17.926], [-4.382, 0.169, -17.926], [-4.636, 2.536, -17.217], [-2.766, 4.372, -16.599], [-2.86, 1.083, -16.045], [-0.114, 0.127, -15.867], [-0.803, 2.905, -15.853], [-0.091, 0.124, -13.788], [-1.523, 1.538, -13.275], [-1.651, 4.426, -13.223], [-4.522, 1.442, -13.134], [-2.944, 0.124, -13.089], [-3.006, 2.901, -12.927], [-0.052, 2.882, -12.84], [-4.566, 1.535, -11.062], [-1.512, 4.331, -11.063], [-1.522, 1.639, -11.034], [-6.061, 2.992, -10.862], [-3.055, 2.978, -10.843], [-4.547, 4.194, -10.887], [-1.524, 0.088, -10.003], [-4.55, -0.016, -9.989], [-0.006, 0.065, -9.002], [-3.03, 0.066, -8.992], [-0.012, 2.888, -8.945], [-3.024, 2.885, -8.938], [-4.559, 2.92, -7.884], [-1.515, 2.92, -7.856], [0.0, 5.746, -7.035], [-3.038, 5.745, -7.03], [-4.557, 4.538, -7.039], [-1.518, 4.536, -7.014], [-4.558, 1.344, -6.908], [-1.517, 1.339, -6.897], [-3.041, 0.15, -5.07], [0.004, 0.15, -5.071], [-3.038, 2.77, -4.931], [0.0, 2.77, -4.931], [-1.519, 1.561, -4.864], [-4.557, 1.561, -4.864], [-3.038, 4.38, -4.054], [0.0, 4.38, -4.054], [-1.519, 4.423, -3.02], [-4.557, 4.423, -3.02], [-1.519, 1.426, -2.931], [-4.557, 1.426, -2.931], [0.0, 1.469, -1.897], [-3.038, 1.469, -1.897], [-1.519, 4.288, -1.087], [-4.557, 4.288, -1.087], [0.0, 3.079, -1.02], [-3.038, 3.079, -1.02], [0.0, 5.69, -0.913], [-3.038, 5.69, -0.913], [-1.519, 4.504, 0.913], [-4.557, 4.504, 0.913], [-1.519, 1.308, 1.02], [-4.557, 1.308, 1.02], [0.0, 0.099, 1.087], [-3.038, 0.099, 1.087], [-1.519, 2.918, 1.897], [-4.557, 2.918, 1.897], [0.0, 2.961, 2.931], [-3.038, 2.961, 2.931], [0.0, 5.772, 3.02], [-3.038, 5.772, 3.02], [-4.557, 0.006, 4.054], [-1.519, 0.006, 4.054], [0.0, 2.826, 4.864], [-3.038, 2.826, 4.864], [-4.557, 1.616, 4.931], [-1.519, 1.616, 4.931], [-4.562, 4.236, 5.079], [-1.514, 4.235, 5.075], [-3.036, 3.054, 6.914], [-0.003, 3.047, 6.925], [-3.036, 5.65, 7.028], [-0.005, 5.68, 7.042], [-4.57, 4.46, 7.027], [-1.51, 4.454, 7.027], [-3.019, 1.465, 7.852], [-0.02, 1.479, 7.92], [-4.528, 1.476, 8.948], [-4.577, 4.344, 8.993], [-1.499, 4.343, 8.998], [-1.552, 1.478, 9.0], [-3.039, 4.352, 9.928], [0.002, 4.385, 10.052], [-6.064, 2.812, 10.986], [-4.576, 1.473, 10.966], [-6.058, 0.083, 11.107], [-1.496, 1.45, 11.112], [-3.036, 5.741, 11.213], [-3.06, 2.959, 11.217], [-2.894, 4.343, 12.892], [-0.762, 2.784, 13.67], [-1.979, 0.753, 14.471], [-4.842, 3.656, 14.696], [-4.988, 0.754, 14.688], [-0.933, 4.594, 15.5], [-2.866, 2.658, 15.695], [-3.305, 5.08, 16.011], [-0.418, 2.258, 16.163], [-1.861, 0.739, 17.584], [-4.899, 3.73, 17.607], [-4.89, 0.802, 17.683], [-1.863, 3.693, 17.813], [-3.387, 5.15, 19.287], [-0.345, 2.229, 19.242], [-0.325, 5.158, 19.286], [-3.392, 2.219, 19.236], [-4.889, 0.798, 20.836], [-1.866, 0.788, 20.864], [-1.874, 3.681, 20.866], [-4.897, 3.692, 20.893], [-3.384, 2.192, 22.513], [-0.334, 2.193, 22.441], [-0.339, 5.178, 22.435], [-3.391, 5.196, 22.524]]}, "structure_relaxed_in_r2scan": {"lattice_angstrom": [[0.0, 5.808, 0.0], [-6.077, 0.0, 0.0], [-1.618, -0.745, 44.007]], "species": ["Ga", "Ga", "Sc", "Sc", "Cu", "Cu", "Cu", "Cu", "Ga", "Ga", "Ga", "Sc", "Ga", "O", "Sc", "Sc", "Sc", "O", "O", "O", "O", "O", "O", "Ga", "Ga", "O", "Ga", "Ga", "O", "O", "O", "O", "Ga", "Ga", "Ga", "Ga", "O", "O", "O", "O", "O", "O", "O", "O", "Ga", "Ga", "Ga", "Ga", "O", "O", "O", "O", "Ga", "Ga", "Ga", "Ga", "O", "O", "O", "O", "O", "O", "O", "O", "Ga", "Ga", "Ga", "Ga", "O", "O", "O", "O", "Ga", "Ga", "Ga", "Ga", "O", "O", "O", "O", "O", "O", "O", "O", "Ga", "Ga", "Ga", "Ga", "O", "O", "O", "O", "Ga", "Ga", "O", "Sc", "O", "Sc", "O", "O", "Sc", "Ga", "Ga", "Ga", "Sc", "Cu", "Cu", "Cu", "Cu", "Sc", "Sc", "Ga", "Ga", "Cu", "Cu", "Cu", "Cu", "Sc", "Ga", "Sc", "Ga", "Cu", "Cu", "Cu", "Cu"], "cartesian_positions_angstrom": [[-0.3, 4.416, -20.188], [-3.263, 1.417, -20.165], [-3.408, 4.274, -19.93], [-0.177, 1.591, -19.449], [-1.785, -0.167, -18.192], [-2.576, 2.326, -17.961], [0.199, 4.173, -17.907], [-4.261, 0.424, -18.052], [-4.847, 2.368, -16.545], [-3.408, 4.343, -16.749], [-2.858, 0.906, -15.87], [0.022, -0.005, -15.781], [-1.209, 3.03, -15.991], [-0.113, 0.113, -13.707], [-1.532, 1.553, -13.285], [-1.652, 4.446, -13.169], [-4.515, 1.431, -13.158], [-2.924, 0.141, -12.893], [-3.012, 2.908, -12.839], [-0.059, 2.864, -12.793], [-4.579, 1.545, -11.006], [-1.496, 4.316, -10.996], [-1.514, 1.654, -10.955], [-6.055, 2.97, -10.846], [-3.06, 2.96, -10.836], [-4.552, 4.183, -10.825], [-1.526, 0.083, -9.987], [-4.552, -0.01, -9.979], [-0.007, 0.065, -8.964], [-3.033, 0.067, -8.957], [-0.01, 2.885, -8.893], [-3.024, 2.882, -8.896], [-4.557, 2.926, -7.869], [-1.516, 2.923, -7.843], [-0.001, 5.739, -7.032], [-3.039, 5.739, -7.026], [-4.557, 4.528, -6.967], [-1.52, 4.527, -6.949], [-4.559, 1.342, -6.872], [-1.521, 1.335, -6.862], [-3.038, 0.159, -5.036], [0.005, 0.159, -5.037], [-3.038, 2.77, -4.931], [0.0, 2.77, -4.931], [-1.519, 1.561, -4.864], [-4.557, 1.561, -4.864], [-3.038, 4.38, -4.054], [0.0, 4.38, -4.054], [-1.519, 4.423, -3.02], [-4.557, 4.423, -3.02], [-1.519, 1.426, -2.931], [-4.557, 1.426, -2.931], [0.0, 1.469, -1.897], [-3.038, 1.469, -1.897], [-1.519, 4.288, -1.087], [-4.557, 4.288, -1.087], [0.0, 3.079, -1.02], [-3.038, 3.079, -1.02], [0.0, 5.69, -0.913], [-3.038, 5.69, -0.913], [-1.519, 4.504, 0.913], [-4.557, 4.504, 0.913], [-1.519, 1.308, 1.02], [-4.557, 1.308, 1.02], [0.0, 0.099, 1.087], [-3.038, 0.099, 1.087], [-1.519, 2.918, 1.897], [-4.557, 2.918, 1.897], [0.0, 2.961, 2.931], [-3.038, 2.961, 2.931], [0.0, 5.772, 3.02], [-3.038, 5.772, 3.02], [-4.557, 0.006, 4.054], [-1.519, 0.006, 4.054], [0.0, 2.826, 4.864], [-3.038, 2.826, 4.864], [-4.557, 1.616, 4.931], [-1.519, 1.616, 4.931], [-4.561, 4.23, 5.039], [-1.511, 4.228, 5.033], [-3.037, 3.045, 6.871], [-0.007, 3.038, 6.886], [-3.034, 5.651, 6.952], [-0.006, 5.681, 6.977], [-4.569, 4.461, 7.021], [-1.508, 4.452, 7.019], [-3.01, 1.45, 7.837], [-0.036, 1.466, 7.915], [-4.529, 1.467, 8.888], [-4.566, 4.348, 8.957], [-1.495, 4.342, 8.957], [-1.558, 1.472, 8.969], [-3.028, 4.356, 9.915], [0.003, 4.386, 10.032], [-6.051, 2.802, 10.923], [-4.562, 1.469, 10.911], [-6.053, 0.094, 11.049], [-1.487, 1.477, 11.212], [-3.022, 5.749, 11.168], [-3.061, 2.955, 11.169], [-2.924, 4.364, 12.893], [-0.908, 2.797, 13.764], [-1.949, 0.666, 14.476], [-4.881, 3.638, 14.637], [-5.002, 0.715, 14.674], [-0.926, 4.569, 15.58], [-2.879, 2.632, 15.631], [-3.33, 5.042, 15.996], [-0.451, 2.182, 16.155], [-1.909, 0.682, 17.61], [-4.913, 3.658, 17.533], [-4.908, 0.732, 17.648], [-1.886, 3.617, 17.813], [-3.496, 5.059, 19.286], [-0.284, 2.177, 19.226], [-0.275, 5.077, 19.247], [-3.492, 2.184, 19.24], [-4.92, 0.726, 20.901], [-1.89, 0.73, 20.712], [-1.878, 3.635, 20.811], [-4.928, 3.618, 20.943], [-3.259, 2.078, 22.468], [-0.523, 2.041, 22.467], [-0.514, 5.203, 22.479], [-3.259, 5.196, 22.524]]}}], "notes_on_the_results": {"notes": ["in cell 1 one or more of the contact's atoms have at least four O neighbours, as in their oxide, which the mixed layer's thickness can miss; the barrier is that of this reacted interface", "at electron barriers under 0.31 eV the Fermi level is inside r²SCAN's own conduction band, whose electrons may hold the barrier up", "in its cell the two crystals have mixed, so the interface isn't abrupt: the barrier there is that of the mixed layer found, and not of the contact's own crystal and face, and the interface energy includes the heat of that reaction, as far as this thin cell and short search let it go", "the search could add or remove atoms at the chemical potentials given, as if from a reservoir, and the interface energy includes what that gained; had the two crystals been their only source, with pure elements left over, the same cells would give −1.50 J/m², or less if those elements reacted in turn", "the valence edge is the highest level on the k-mesh, without spin–orbit coupling, so the gap and the hole barrier may be a little over this method's converged values"]}, "run_times": ["structure search with the learned potential PET-MAD, 2 runs (125 to 181 atoms): 595 to 1,058 s each on 16 vCPUs (AMD EPYC).", "r²SCAN relaxation (125 atoms): 183 s on 16 vCPUs (AMD EPYC).", "r²SCAN single point (125 atoms): 489 s on 16 vCPUs (AMD EPYC)."]}